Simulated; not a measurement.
{"material": "amorphous Zr₀.₇Mg₀.₃O₁.₇ on InGaAs₂", "family": "amorphous insulators on silicon, germanium and other cubic channels", "design": {"channel": "InGaAs2", "host": "Zr", "guest": "Mg", "share": 0.3, "nitrogen": 0}, "what": "one periodic stack of amorphous Zr₀.₇Mg₀.₃O₁.₇ and InGaAs₂(001), with two interfaces", "formula": "Ga24In24Mg16Zr37As40O102", "method": "A stack is periodic, with two abrupt interfaces on InGaAs₂(001), and has no native oxide, interlayer, hydrogen or fixed charge. Both of the channel's faces end in Ga and In. The insulator has just enough extra anions to take the electrons of the faces' cut bonds. The channel is an unstrained, ordered cell of eight atoms, and not a random alloy. The insulator was melted and quenched between the faces by the learned potential PET-MAD, with every mass set to 25 u, under restraints that keep the channel whole, its back bonds free of anions, the anions apart and the film unpolarised. Then r²SCAN relaxed it for up to about eight steps at one k-point, with the channel's inner planes held, and lined up the two sides by the potentials at their atoms. The insulator's edges are medians over 6 cells of the glass alone, which PET-MAD quenched and r²SCAN relaxed. They are from PBE0 with 1/ε∞ of exact exchange, in one snapshot of PET-MAD's zero-point and 300 K vibrations. The channel's edges are HSE06's at r²SCAN's lattice, with the valence edge raised as spin–orbit coupling raises r²SCAN's. The code is our DFT code, but for the channel's lattice and spin–orbit shift and the glass's ε∞, which are VASP's.", "check_against_measurements": {"summary": "This method failed its check, against internal photoemission from one group on 12 channels and photoemission from seven groups on silicon. Between channels, a change in the insulator's conduction edge over the channel's valence edge was 0.68 eV off (root mean square), where 0.5 was allowed and predicting no change gives 0.70. A change of insulator was 0.69 eV off for electrons, against 0.64, and 0.87 for holes, against 0.92. Without silica, both were about twice as far off as predicting no change. Against internal photoemission, the conduction edges of insulators other than silica lay 0.5 eV too low on silicon, on average, and 0.5 eV too high on germanium. Barriers for holes were 0.7 eV too high on average, and Al₂O₃'s and HfO₂'s on silicon 0.9 to 2.3 eV too high. Nine of the alloy channels weren't compared, SiGe among them. The channel's gap, which the barrier for electrons subtracts, is unchecked, as are the density, the permittivity and the bonds.", "properties": {}}, "caveats": ["The potential feels no long-range field, and it sets where the ions near the interface end up, and so the interface's dipole. Melting eight pairs again in r²SCAN moved their mean barriers by up to 0.7 eV, and the standard errors leave that out.", "A stack has a gap if r²SCAN gives it over 0.3 eV at its one k-point. The others are averaged in, and the mean is unsound if they are the majority.", "By our own rule, a cell is partly crystallised if its cations' strongest Bragg peak is over half a perfect crystal's. Glassy ones have 0.15 to 0.4 of it, and some lie between.", "The hybrid's gaps of these glasses can miss those of real films by about 2 eV either way. Silica's is 9.9 eV against a measured 8.9 (Afanas'ev and Stesmans, 2000)."], "this_stack": {"electron_barrier_ev": 2.363, "hole_barrier_ev": 2.836, "r2scan_gap_at_one_k_point_ev": 1.4}, "mean_of_all_stacks": {"electron_barrier_ev": 2.48, "hole_barrier_ev": 2.719, "percent_with_a_gap": 100.0}, "partly_crystallised": false, "strongest_bragg_peak_of_the_cations": 0.234, "mean_atom_of_the_channel_faces": {"bonds_to_insulator_anions": 2.062, "bonds_to_insulator_cations": 0.125, "bonds_along_the_face": 0.0, "share_with_under_four_bonds": 0.0}, "largest_force_left_ev_angstrom": 0.402, "quench_ps": 13.8, "structure_from_learned_potential": {"lattice_angstrom": [[11.782, 0.0, 0.0], [0.0, 11.782, 0.0], [0.0, 0.0, 31.245]], "sites_fractional": [["Ga", 0.9796, 0.0192, 0.4719], ["In", 0.2904, 0.2962, 0.4809], ["Ga", 0.0192, 0.4894, 0.4631], ["In", 0.2394, 0.7224, 0.4778], ["Ga", 0.5321, 0.026, 0.4763], ["In", 0.7851, 0.2635, 0.4795], ["Ga", 0.5086, 0.517, 0.46], ["In", 0.7473, 0.739, 0.473], ["As", 0.136, 0.3655, 0.4195], ["As", 0.3894, 0.1337, 0.4329], ["As", 0.1121, 0.8771, 0.4339], ["As", 0.3809, 0.6376, 0.4196], ["As", 0.6302, 0.3724, 0.4282], ["As", 0.8813, 0.1377, 0.4198], ["As", 0.6212, 0.8798, 0.4261], ["As", 0.8898, 0.625, 0.4256], ["Ga", 0.0058, 0.2533, 0.3754], ["In", 0.2494, 0.001, 0.3827], ["Ga", 0.0044, 0.7562, 0.3799], ["In", 0.2533, 0.5039, 0.3744], ["Ga", 0.5053, 0.2508, 0.3799], ["In", 0.7514, 0.0028, 0.3764], ["Ga", 0.5041, 0.759, 0.3764], ["In", 0.7524, 0.5017, 0.3777], ["As", 0.1151, 0.125, 0.3299], ["As", 0.385, 0.375, 0.3299], ["As", 0.1151, 0.625, 0.3299], ["As", 0.385, 0.875, 0.3299], ["As", 0.6151, 0.125, 0.3299], ["As", 0.885, 0.375, 0.3299], ["As", 0.6151, 0.625, 0.3299], ["As", 0.885, 0.875, 0.3299], ["Ga", 0.0, 0.0, 0.2828], ["In", 0.25, 0.25, 0.2828], ["Ga", 0.0, 0.5, 0.2828], ["In", 0.25, 0.75, 0.2828], ["Ga", 0.5, 0.0, 0.2828], ["In", 0.75, 0.25, 0.2828], ["Ga", 0.5, 0.5, 0.2828], ["In", 0.75, 0.75, 0.2828], ["As", 0.1151, 0.375, 0.2357], ["As", 0.385, 0.125, 0.2357], ["As", 0.1151, 0.875, 0.2357], ["As", 0.385, 0.625, 0.2357], ["As", 0.6151, 0.375, 0.2357], ["As", 0.885, 0.125, 0.2357], ["As", 0.6151, 0.875, 0.2357], ["As", 0.885, 0.625, 0.2357], ["Ga", 0.0, 0.25, 0.1885], ["In", 0.25, 0.0, 0.1885], ["Ga", 0.0, 0.75, 0.1885], ["In", 0.25, 0.5, 0.1885], ["Ga", 0.5, 0.25, 0.1885], ["In", 0.75, 0.0, 0.1885], ["Ga", 0.5, 0.75, 0.1885], ["In", 0.75, 0.5, 0.1885], ["As", 0.1151, 0.125, 0.1414], ["As", 0.385, 0.375, 0.1414], ["As", 0.1151, 0.625, 0.1414], ["As", 0.385, 0.875, 0.1414], ["As", 0.6151, 0.125, 0.1414], ["As", 0.885, 0.375, 0.1414], ["As", 0.6151, 0.625, 0.1414], ["As", 0.885, 0.875, 0.1414], ["Ga", 0.0019, 0.0008, 0.092], ["In", 0.2484, 0.2501, 0.0927], ["Ga", 0.9943, 0.4982, 0.0919], ["In", 0.2478, 0.7547, 0.0951], ["Ga", 0.4961, 0.0026, 0.0948], ["In", 0.7523, 0.2524, 0.0959], ["Ga", 0.4976, 0.501, 0.0949], ["In", 0.7486, 0.7536, 0.0941], ["As", 0.1129, 0.3733, 0.0437], ["As", 0.3809, 0.1193, 0.0458], ["As", 0.1239, 0.8779, 0.0439], ["As", 0.3824, 0.6303, 0.0473], ["As", 0.6285, 0.3909, 0.0511], ["As", 0.8779, 0.1294, 0.0456], ["As", 0.6166, 0.8856, 0.0476], ["As", 0.8733, 0.6267, 0.0443], ["Ga", 0.9909, 0.248, 0.9957], ["In", 0.2863, 0.9653, 0.9933], ["Ga", 0.9964, 0.7519, 0.0015], ["In", 0.2148, 0.5437, 0.0029], ["Ga", 0.5068, 0.2614, 0.0129], ["In", 0.7114, 0.0421, 0.9994], ["Ga", 0.5015, 0.7585, 0.0031], ["In", 0.7113, 0.5388, 0.9942], ["O", 0.8042, 0.8549, 0.8886], ["Mg", 0.6462, 0.4854, 0.604], ["Zr", 0.9558, 0.3845, 0.8036], ["O", 0.6837, 0.1271, 0.5928], ["O", 0.291, 0.4124, 0.7122], ["O", 0.5944, 0.5069, 0.6673], ["Zr", 0.907, 0.9651, 0.9224], ["Zr", 0.09, 0.6506, 0.7872], ["O", 0.4233, 0.5513, 0.9137], ["O", 0.3897, 0.6358, 0.823], ["O", 0.7826, 0.9237, 0.5985], ["O", 0.7786, 0.4155, 0.8139], ["O", 0.1025, 0.6642, 0.8553], ["Zr", 0.0153, 0.4357, 0.7015], ["O", 0.3487, 0.1615, 0.8413], ["Zr", 0.48, 0.3389, 0.8432], ["Zr", 0.6631, 0.9602, 0.7618], ["Zr", 0.4138, 0.931, 0.7084], ["Zr", 0.356, 0.3794, 0.9359], ["O", 0.9011, 0.2288, 0.8236], ["O", 0.769, 0.5979, 0.5935], ["O", 0.9527, 0.0733, 0.873], ["O", 0.1692, 0.0511, 0.7692], ["O", 0.0613, 0.5602, 0.5975], ["Zr", 0.0311, 0.2631, 0.5351], ["Zr", 0.2847, 0.5845, 0.8703], ["O", 0.3479, 0.8887, 0.8383], ["Zr", 0.5798, 0.6107, 0.9052], ["Zr", 0.6041, 0.1332, 0.6581], ["O", 0.5717, 0.3613, 0.5734], ["O", 0.9255, 0.867, 0.9734], ["O", 0.2316, 0.6501, 0.7516], ["O", 0.3575, 0.0795, 0.7367], ["O", 0.5436, 0.2699, 0.6841], ["Zr", 0.2295, 0.925, 0.631], ["O", 0.1142, 0.8286, 0.799], ["O", 0.6884, 0.4938, 0.9311], ["Mg", 0.2714, 0.6959, 0.6917], ["O", 0.5056, 0.582, 0.5723], ["O", 0.8958, 0.5279, 0.6753], ["O", 0.1528, 0.2157, 0.5817], ["Zr", 0.8415, 0.7152, 0.7065], ["Zr", 0.0293, 0.506, 0.9254], ["O", 0.6403, 0.8994, 0.8207], ["O", 0.4172, 0.3793, 0.9938], ["Zr", 0.5291, 0.732, 0.5349], ["O", 0.7656, 0.3756, 0.6308], ["O", 0.6353, 0.1271, 0.5044], ["Zr", 0.0476, 0.1181, 0.8166], ["O", 0.4834, 0.5089, 0.7372], ["O", 0.3994, 0.9165, 0.6463], ["O", 0.5515, 0.7928, 0.5963], ["Zr", 0.7236, 0.5817, 0.8039], ["O", 0.1051, 0.364, 0.6546], ["O", 0.9527, 0.1141, 0.6168], ["Zr", 0.6141, 0.161, 0.9094], ["Zr", 0.4439, 0.4125, 0.6794], ["O", 0.3523, 0.3516, 0.6234], ["O", 0.4935, 0.2912, 0.9088], ["Zr", 0.3078, 0.1707, 0.5958], ["Zr", 0.8923, 0.1478, 0.721], ["O", 0.9831, 0.1414, 0.9507], ["Zr", 0.327, 0.5061, 0.7654], ["O", 0.7377, 0.1124, 0.7625], ["O", 0.0672, 0.8794, 0.612], ["Mg", 0.2207, 0.334, 0.8269], ["Mg", 0.7293, 0.4113, 0.8795], ["O", 0.1127, 0.5992, 0.4919], ["O", 0.4724, 0.9241, 0.7732], ["O", 0.2702, 0.2348, 0.9431], ["O", 0.9692, 0.3645, 0.9528], ["O", 0.2384, 0.7473, 0.6304], ["O", 0.779, 0.1524, 0.6705], ["O", 0.5854, 0.4772, 0.8497], ["O", 0.9338, 0.3798, 0.4939], ["O", 0.9567, 0.0371, 0.7707], ["Zr", 0.7251, 0.7536, 0.6076], ["O", 0.3743, 0.3559, 0.7933], ["Zr", 0.3252, 0.0316, 0.8], ["O", 0.5963, 0.6288, 0.4881], ["O", 0.0205, 0.5031, 0.7612], ["O", 0.2161, 0.8921, 0.7034], ["O", 0.2061, 0.4916, 0.9325], ["O", 0.5975, 0.6709, 0.9691], ["Mg", 0.403, 0.8781, 0.9092], ["O", 0.7224, 0.6503, 0.8625], ["O", 0.5775, 0.0015, 0.7004], ["O", 0.1987, 0.505, 0.8147], ["Mg", 0.6498, 0.9079, 0.884], ["O", 0.3637, 0.569, 0.6571], ["O", 0.1232, 0.5807, 0.6795], ["O", 0.5911, 0.6852, 0.7799], ["O", 0.7089, 0.7938, 0.5359], ["O", 0.853, 0.9606, 0.5015], ["O", 0.2215, 0.1018, 0.6526], ["O", 0.436, 0.7548, 0.7125], ["O", 0.6045, 0.2194, 0.8413], ["O", 0.1735, 0.0181, 0.8474], ["Mg", 0.1412, 0.5229, 0.5442], ["O", 0.6011, 0.1757, 0.9765], ["O", 0.8401, 0.1909, 0.5381], ["Zr", 0.1702, 0.8411, 0.8631], ["Mg", 0.3688, 0.6655, 0.6016], ["Zr", 0.8244, 0.231, 0.6039], ["Mg", 0.2086, 0.1411, 0.7151], ["Zr", 0.9433, 0.2399, 0.897], ["O", 0.8908, 0.6467, 0.8094], ["O", 0.7658, 0.8438, 0.7386], ["Zr", 0.729, 0.9968, 0.54], ["O", 0.541, 0.943, 0.5296], ["O", 0.9527, 0.339, 0.587], ["O", 0.9793, 0.4148, 0.8689], ["O", 0.743, 0.0331, 0.9326], ["O", 0.4807, 0.1166, 0.6113], ["Zr", 0.2482, 0.131, 0.8948], ["O", 0.3247, 0.3962, 0.8701], ["Zr", 0.8964, 0.7226, 0.8698], ["O", 0.9988, 0.75, 0.7343], ["O", 0.4107, 0.8514, 0.9718], ["O", 0.8805, 0.3308, 0.7337], ["O", 0.1192, 0.228, 0.8716], ["Mg", 0.7499, 0.4438, 0.6892], ["Zr", 0.9282, 0.9506, 0.6321], ["O", 0.3606, 0.7429, 0.5298], ["O", 0.2808, 0.7441, 0.8959], ["Zr", 0.0682, 0.9123, 0.7415], ["O", 0.2599, 0.9794, 0.9257], ["O", 0.7726, 0.2594, 0.8997], ["O", 0.9563, 0.9751, 0.6942], ["O", 0.5282, 0.0198, 0.8997], ["O", 0.0744, 0.6295, 0.9756], ["O", 0.0933, 0.2787, 0.791], ["Mg", 0.0819, 0.2038, 0.6388], ["O", 0.0469, 0.1942, 0.7032], ["O", 0.5312, 0.7779, 0.8831], ["Mg", 0.0654, 0.7052, 0.6297], ["O", 0.8929, 0.7655, 0.6463], ["Mg", 0.7405, 0.2308, 0.807], ["O", 0.0599, 0.1226, 0.5023], ["Mg", 0.5566, 0.2009, 0.5575], ["Zr", 0.2096, 0.4884, 0.6359], ["Zr", 0.4185, 0.4248, 0.5606], ["O", 0.682, 0.7267, 0.671], ["Mg", 0.9027, 0.4933, 0.6083], ["O", 0.3854, 0.246, 0.5428], ["Mg", 0.4639, 0.9506, 0.5888], ["O", 0.0179, 0.8503, 0.8908], ["Zr", 0.4905, 0.7887, 0.8183], ["O", 0.1618, 0.3692, 0.5198], ["O", 0.2812, 0.5319, 0.5769], ["Zr", 0.5693, 0.6458, 0.7123], ["O", 0.4047, 0.4402, 0.4957], ["O", 0.2991, 0.0017, 0.5794], ["O", 0.7418, 0.5823, 0.7349], ["O", 0.9075, 0.616, 0.9168]]}, "structure_after_r2scan": {"lattice_angstrom": [[11.782, 0.0, 0.0], [0.0, 11.782, 0.0], [0.0, 0.0, 31.245]], "sites_fractional": [["Ga", 0.9654, 0.0194, 0.4741], ["In", 0.2709, 0.2845, 0.4812], ["Ga", 0.0105, 0.4877, 0.4611], ["In", 0.2252, 0.7201, 0.4755], ["Ga", 0.5124, 0.0082, 0.4749], ["In", 0.7822, 0.2736, 0.4771], ["Ga", 0.4928, 0.5087, 0.4598], ["In", 0.729, 0.7238, 0.4729], ["As", 0.1284, 0.3607, 0.4191], ["As", 0.3798, 0.1278, 0.432], ["As", 0.1015, 0.8767, 0.4339], ["As", 0.3723, 0.6355, 0.4189], ["As", 0.6196, 0.3684, 0.428], ["As", 0.8737, 0.1364, 0.4199], ["As", 0.6139, 0.8719, 0.4254], ["As", 0.881, 0.6238, 0.425], ["Ga", 0.0007, 0.2483, 0.3752], ["In", 0.2441, 0.9969, 0.3828], ["Ga", 0.0001, 0.7543, 0.3797], ["In", 0.2482, 0.4983, 0.3745], ["Ga", 0.4989, 0.2443, 0.3799], ["In", 0.7462, 0.9978, 0.3772], ["Ga", 0.4993, 0.7535, 0.376], ["In", 0.7466, 0.4967, 0.3778], ["As", 0.1151, 0.125, 0.3299], ["As", 0.385, 0.375, 0.3299], ["As", 0.1151, 0.625, 0.3299], ["As", 0.385, 0.875, 0.3299], ["As", 0.6151, 0.125, 0.3299], ["As", 0.885, 0.375, 0.3299], ["As", 0.6151, 0.625, 0.3299], ["As", 0.885, 0.875, 0.3299], ["Ga", 0.0, 0.0, 0.2828], ["In", 0.25, 0.25, 0.2828], ["Ga", 0.0, 0.5, 0.2828], ["In", 0.25, 0.75, 0.2828], ["Ga", 0.5, 0.0, 0.2828], ["In", 0.75, 0.25, 0.2828], ["Ga", 0.5, 0.5, 0.2828], ["In", 0.75, 0.75, 0.2828], ["As", 0.1151, 0.375, 0.2357], ["As", 0.385, 0.125, 0.2357], ["As", 0.1151, 0.875, 0.2357], ["As", 0.385, 0.625, 0.2357], ["As", 0.6151, 0.375, 0.2357], ["As", 0.885, 0.125, 0.2357], ["As", 0.6151, 0.875, 0.2357], ["As", 0.885, 0.625, 0.2357], ["Ga", 0.0, 0.25, 0.1885], ["In", 0.25, 0.0, 0.1885], ["Ga", 0.0, 0.75, 0.1885], ["In", 0.25, 0.5, 0.1885], ["Ga", 0.5, 0.25, 0.1885], ["In", 0.75, 0.0, 0.1885], ["Ga", 0.5, 0.75, 0.1885], ["In", 0.75, 0.5, 0.1885], ["As", 0.1151, 0.125, 0.1414], ["As", 0.385, 0.375, 0.1414], ["As", 0.1151, 0.625, 0.1414], ["As", 0.385, 0.875, 0.1414], ["As", 0.6151, 0.125, 0.1414], ["As", 0.885, 0.375, 0.1414], ["As", 0.6151, 0.625, 0.1414], ["As", 0.885, 0.875, 0.1414], ["Ga", 0.0062, 0.9954, 0.093], ["In", 0.254, 0.2447, 0.0929], ["Ga", 0.9979, 0.4942, 0.0921], ["In", 0.2524, 0.7493, 0.0948], ["Ga", 0.5008, 0.9972, 0.0945], ["In", 0.7583, 0.248, 0.0948], ["Ga", 0.5014, 0.4975, 0.0952], ["In", 0.7519, 0.7497, 0.0934], ["As", 0.1203, 0.3692, 0.0446], ["As", 0.3839, 0.1104, 0.0457], ["As", 0.1265, 0.8723, 0.0444], ["As", 0.3893, 0.6247, 0.0474], ["As", 0.6293, 0.3857, 0.0507], ["As", 0.8907, 0.1226, 0.0457], ["As", 0.6211, 0.8816, 0.0456], ["As", 0.8746, 0.6173, 0.044], ["Ga", 0.015, 0.232, 0.9967], ["In", 0.2917, 0.9526, 0.9936], ["Ga", 0.0042, 0.74, 0.0031], ["In", 0.234, 0.5262, 0.0011], ["Ga", 0.5063, 0.256, 0.013], ["In", 0.7182, 0.0449, 0.0011], ["Ga", 0.5073, 0.7496, 0.0018], ["In", 0.7123, 0.5293, 0.9927], ["O", 0.7866, 0.8344, 0.8916], ["Mg", 0.6202, 0.4726, 0.6019], ["Zr", 0.0157, 0.3667, 0.8146], ["O", 0.6684, 0.113, 0.5881], ["O", 0.2741, 0.3539, 0.7162], ["O", 0.5666, 0.4865, 0.6666], ["Zr", 0.8971, 0.9368, 0.9202], ["Zr", 0.0562, 0.6448, 0.7772], ["O", 0.4156, 0.5341, 0.9138], ["O", 0.3624, 0.6067, 0.8214], ["O", 0.7554, 0.9109, 0.5988], ["O", 0.7871, 0.4103, 0.8155], ["O", 0.0832, 0.641, 0.8434], ["Zr", 0.9797, 0.4215, 0.7007], ["O", 0.3202, 0.1321, 0.8473], ["Zr", 0.4936, 0.3312, 0.8439], ["Zr", 0.6457, 0.9523, 0.7611], ["Zr", 0.3885, 0.9208, 0.7103], ["Zr", 0.3584, 0.3488, 0.9345], ["O", 0.9178, 0.2244, 0.8205], ["O", 0.7432, 0.587, 0.5904], ["O", 0.9532, 0.059, 0.8763], ["O", 0.1542, 0.0261, 0.7696], ["O", 0.0396, 0.5531, 0.5962], ["Zr", 0.0166, 0.2615, 0.5372], ["Zr", 0.2711, 0.5494, 0.8692], ["O", 0.3288, 0.8573, 0.8404], ["Zr", 0.573, 0.5884, 0.9041], ["Zr", 0.5841, 0.1099, 0.6546], ["O", 0.5468, 0.3487, 0.5703], ["O", 0.9347, 0.8489, 0.9713], ["O", 0.2084, 0.6106, 0.7515], ["O", 0.3397, 0.0677, 0.7419], ["O", 0.5226, 0.2487, 0.6782], ["Zr", 0.21, 0.9123, 0.6329], ["O", 0.1024, 0.8117, 0.7916], ["O", 0.688, 0.4772, 0.9306], ["Mg", 0.2534, 0.6745, 0.6933], ["O", 0.4817, 0.5683, 0.5721], ["O", 0.8692, 0.5242, 0.6727], ["O", 0.1331, 0.2095, 0.5836], ["Zr", 0.812, 0.7016, 0.704], ["Zr", 0.0229, 0.4865, 0.9364], ["O", 0.6214, 0.8701, 0.8166], ["O", 0.4074, 0.3692, 0.9943], ["Zr", 0.5052, 0.7199, 0.5345], ["O", 0.7399, 0.3652, 0.6263], ["O", 0.6138, 0.1039, 0.504], ["Zr", 0.038, 0.094, 0.8149], ["O", 0.4462, 0.4922, 0.7342], ["O", 0.3819, 0.9109, 0.6474], ["O", 0.5272, 0.7802, 0.5954], ["Zr", 0.7148, 0.5604, 0.802], ["O", 0.0808, 0.3493, 0.6577], ["O", 0.9343, 0.1041, 0.6148], ["Zr", 0.633, 0.1614, 0.9099], ["Zr", 0.4183, 0.3868, 0.6782], ["O", 0.3281, 0.3348, 0.6223], ["O", 0.5065, 0.2863, 0.9093], ["Zr", 0.2865, 0.1562, 0.597], ["Zr", 0.8659, 0.1338, 0.7188], ["O", 0.052, 0.1413, 0.9477], ["Zr", 0.3008, 0.4629, 0.7661], ["O", 0.731, 0.1026, 0.7643], ["O", 0.0456, 0.8668, 0.6157], ["Mg", 0.2449, 0.2801, 0.8306], ["Mg", 0.7797, 0.4246, 0.8818], ["O", 0.1009, 0.5973, 0.4897], ["O", 0.448, 0.9029, 0.7745], ["O", 0.2915, 0.1968, 0.9405], ["O", 0.9527, 0.3414, 0.9584], ["O", 0.2223, 0.7342, 0.6316], ["O", 0.7558, 0.1276, 0.6667], ["O", 0.5819, 0.4757, 0.846], ["O", 0.9247, 0.3845, 0.4934], ["O", 0.9404, 0.0179, 0.7712], ["Zr", 0.7017, 0.7409, 0.6074], ["O", 0.3833, 0.33, 0.7946], ["Zr", 0.3068, 0.0084, 0.8043], ["O", 0.5813, 0.6187, 0.4886], ["O", 0.0038, 0.4722, 0.7627], ["O", 0.2008, 0.8765, 0.7027], ["O", 0.1986, 0.4591, 0.9335], ["O", 0.5985, 0.6583, 0.9674], ["Mg", 0.3682, 0.8243, 0.9094], ["O", 0.7218, 0.6278, 0.8633], ["O", 0.5557, 0.9901, 0.702], ["O", 0.1799, 0.444, 0.8203], ["Mg", 0.6329, 0.8763, 0.8782], ["O", 0.3301, 0.5435, 0.659], ["O", 0.0979, 0.5674, 0.6785], ["O", 0.5684, 0.6575, 0.7791], ["O", 0.6893, 0.7855, 0.5348], ["O", 0.8417, 0.9601, 0.5047], ["O", 0.2063, 0.0914, 0.6536], ["O", 0.4148, 0.7394, 0.7119], ["O", 0.6071, 0.2077, 0.8401], ["O", 0.1551, 0.9892, 0.8486], ["Mg", 0.1241, 0.5228, 0.5429], ["O", 0.6069, 0.1736, 0.978], ["O", 0.8273, 0.2046, 0.5357], ["Zr", 0.1532, 0.8068, 0.8561], ["Mg", 0.3508, 0.6477, 0.6045], ["Zr", 0.8049, 0.2225, 0.6014], ["Mg", 0.1943, 0.1686, 0.727], ["Zr", 0.9457, 0.223, 0.9001], ["O", 0.8727, 0.6476, 0.804], ["O", 0.741, 0.8346, 0.7356], ["Zr", 0.7044, 0.9765, 0.5386], ["O", 0.5117, 0.9194, 0.5267], ["O", 0.9364, 0.3332, 0.5892], ["O", 0.9705, 0.4009, 0.878], ["O", 0.7881, 0.0628, 0.9396], ["O", 0.4627, 0.0997, 0.6063], ["Zr", 0.1995, 0.1006, 0.9033], ["O", 0.3319, 0.3755, 0.8705], ["Zr", 0.8838, 0.7007, 0.8675], ["O", 0.9763, 0.7402, 0.7285], ["O", 0.4076, 0.8321, 0.9703], ["O", 0.8437, 0.3145, 0.7149], ["O", 0.106, 0.224, 0.8676], ["Mg", 0.7264, 0.4238, 0.6858], ["Zr", 0.9031, 0.9422, 0.6311], ["O", 0.3394, 0.7306, 0.5277], ["O", 0.2492, 0.7074, 0.8959], ["Zr", 0.0504, 0.9072, 0.7382], ["O", 0.2473, 0.9501, 0.9283], ["O", 0.78, 0.2582, 0.892], ["O", 0.9292, 0.9648, 0.6926], ["O", 0.5747, 0.0136, 0.9006], ["O", 0.0814, 0.6134, 0.979], ["O", 0.1212, 0.2419, 0.7868], ["Mg", 0.0642, 0.1869, 0.6422], ["O", 0.0264, 0.1753, 0.707], ["O", 0.5132, 0.752, 0.8805], ["Mg", 0.0433, 0.6939, 0.6324], ["O", 0.8644, 0.7545, 0.6445], ["Mg", 0.7528, 0.2353, 0.8125], ["O", 0.0492, 0.1235, 0.5024], ["Mg", 0.5363, 0.187, 0.5549], ["Zr", 0.1786, 0.4741, 0.634], ["Zr", 0.3935, 0.4103, 0.5591], ["O", 0.6552, 0.7067, 0.6698], ["Mg", 0.8777, 0.4866, 0.6065], ["O", 0.36, 0.2331, 0.5414], ["Mg", 0.437, 0.9346, 0.5868], ["O", 0.0019, 0.8271, 0.8837], ["Zr", 0.4711, 0.7627, 0.815], ["O", 0.1471, 0.3665, 0.5207], ["O", 0.2606, 0.5209, 0.577], ["Zr", 0.5433, 0.6244, 0.7128], ["O", 0.3887, 0.429, 0.494], ["O", 0.2732, 0.9869, 0.5796], ["O", 0.7189, 0.5643, 0.7332], ["O", 0.9089, 0.5945, 0.9156]]}, "definitions": "The barrier for holes is the channel's valence edge less the insulator's, and that for electrons is the insulator's conduction edge less the channel's. By our own rule, the glass's valence edge passes over one filled level for every 20 anions, which in oxides usually puts it 0.2 to 0.7 eV under the highest, and with nitrogen can put it further. Its conduction edge passes over up to as many empty levels that are spread over fewer than ten atoms.", "run_times": ["r²SCAN and HSE06 on the channel's crystal in our DFT code (8 atoms): 279 s on 16 vCPUs (AMD EPYC).", "melt, quench and vibrations of the glass with PET-MAD, 6 runs (108 atoms): 1,157 to 1,258 s each on 4 vCPUs (Intel Xeon).", "r²SCAN relaxation of the glass in our DFT code, 6 runs (108 atoms): 94 to 515 s each on 16 vCPUs (AMD EPYC, Intel Xeon).", "levels of the glass in our DFT code, once with HSE06 and twice with dielectric-dependent PBE0, 6 runs (108 atoms): 250 to 481 s each on 16 vCPUs (AMD EPYC).", "melt and quench of the insulator on the channel with PET-MAD, 10 runs (243 atoms): 586 to 1,120 s each on 16 vCPUs (Intel Xeon).", "r²SCAN relaxation of the stack in our DFT code, 10 runs (243 atoms): 229 to 443 s each on 16 vCPUs (AMD EPYC, Intel Xeon)."]}